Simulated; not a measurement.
{"formula": "Na2Sc2UTe6", "space_group": "C2/m", "property": "orbital make-up of the electronic states", "method": {"name": "r²SCAN+rVV10, with Löwdin's projections of the states", "program": "our DFT code", "known_error": "In our tests on 61 crystals, our DFT code and VASP agreed within 0.05 eV on a centre and 1 point on a share nine times in ten, but another choice of orbitals often changes a share by 10 to 60% of itself, and typically moves a centre by 0.1 eV, or by 0.3 for an early metal's d and 0.7 for a metal's p."}, "notes": ["Our DFT code projects the states on free atoms' orbitals, made orthogonal by Löwdin's method, and our own script averages over energy, so counts and shares are approximate.", "A shell's centre is the mean energy of the middle 80% of its filled states, over all its element's atoms, and its marks are the means around their 10% and 90% points. Its count includes its share of the bonds, so a formally empty shell has one too.", "Energies are from the valence-band top, and states are counted down to −12 eV, or −17 for Sc 3d, U 6d, Te 5s and Te 5p. A shell may have gaps between its marks, so its centre is a mean and needn't be a level. Weight in a distant band can pull a mark far out, and the centre too.", "In reality the 5f states of U are much changed by spin–orbit coupling and by correlation, which are left out, so their figures are only a rough guide.", "The shares of the highest filled and the lowest empty state are means over any states that are degenerate with them. Those within 0.3 eV can differ, since a flatter band nearby can outweigh that state.", "The rest of the states lies in shells that aren't named, such as most elements' outer s, or in no orbital, as between the atoms. Most metals' empty p shells aren't projected on, so their neighbours' counts and shares take in part of that weight.", "The d shells of Sc and U are wide enough to take in part of the neighbours' states, so their weight in the filled states can be too high.", "These states are calculated without spin–orbit coupling, which would split Te 5p.", "The remaining notes are on the crystal's structure and ground state.", "A partly filled 5f shell has several states in r²SCAN, and a calculation can end in one that is up to 0.1 eV per atom above the lowest, with another gap and another ranking of the magnetic orders.", "The ground state's moments on uranium are the spins alone, without the orbital moments that spin–orbit coupling brings. The real moments on uranium, and their order, may be quite different, or they may vanish.", "With moments on an open 5f shell, the gap in r²SCAN+rVV10 was typically one to two thirds of HSE06's in our tests, both without spin–orbit coupling, which may narrow them.", "With spin–orbit coupling a gap in r²SCAN+rVV10 is usually too narrow, so it needn't be nearer the real one than the gap without.", "r²SCAN+rVV10 can choose the wrong magnetic order, or give one to a crystal that really has none."], "caution": "The crystal's structure or ground state is in some doubt; see the notes after the results.", "structure": {"cell": {"a": 7.318, "b": 12.738, "c": 7.836, "beta": 107.76}, "sites": [["Na", "4g", 0, 0.1617, 0], ["Sc", "4h", 0, 0.3313, 0.5], ["U", "2c", 0, 0, 0.5], ["Te", "4i", 0.2728, 0, 0.2723], ["Te", "8j", 0.2491, 0.1711, 0.7299]], "relaxed_in": "r²SCAN+rVV10", "starting_structure": "a calculated one from the Alexandria database"}, "values": {"filled_shells": {"Sc 3d": {"electrons_per_atom": 1.6, "centre_eV": -2.07, "lower_mark_eV": null, "upper_mark_eV": -1.1}, "U 6d": {"electrons_per_atom": 2.5, "centre_eV": null, "lower_mark_eV": null, "upper_mark_eV": -1.4}, "U 5f": {"electrons_per_atom": 2.9, "centre_eV": -0.59, "lower_mark_eV": -1.8, "upper_mark_eV": -0.1}, "Te 5s": {"electrons_per_atom": 1.7, "centre_eV": -10.49, "lower_mark_eV": -11.0, "upper_mark_eV": -9.4}, "Te 5p": {"electrons_per_atom": 4.6, "centre_eV": -2.07, "lower_mark_eV": -3.4, "upper_mark_eV": -0.9}}, "shares_within_0.3_eV_of_the_valence_band_top_percent": {"U 5f": 75, "Te 5p": 20, "Sc 3d": 3, "the rest": 1}, "shares_within_0.3_eV_of_the_conduction_band_bottom_percent": {"U 5f": 71, "Te 5p": 15, "Sc 3d": 10, "U 6d": 1, "the rest": 2}, "shares_of_the_highest_filled_state_percent": {"U 5f": 47, "Te 5p": 46, "Sc 3d": 5, "U 6d": 1, "the rest": 1}, "shares_of_the_lowest_empty_state_percent": {"U 5f": 78, "Sc 3d": 11, "Te 5p": 8, "Te 5s": 1, "the rest": 2}}, "ground_state": {"method": "r²SCAN+rVV10", "program": "our DFT code", "energy_above_hull_meV_per_atom": 41, "magnetic_order": "antiferromagnetic"}, "notes_on_the_results": {"notes": ["Part of U 6d lies far down, among the s bands, which pull its lower mark down to −10.5 eV, and can pull its centre too, which comes out at −3.40 eV, so neither is given as a value.", "Part of Sc 3d lies far down, among the s bands, which pull its lower mark down to −6.4 eV, so that isn't given as a value.", "The remaining notes are on the crystal's structure and ground state.", "The ground state's band edges weren't searched for again with spin–orbit coupling, so its gap with that may be too wide."]}, "run_times": {"this_property": ["Our DFT code, r²SCAN+rVV10 single point with density of states (22 atoms, 60 k-points, 280-point k-mesh for the density of states, spin-polarised): 19 min on 16 vCPUs (Intel Xeon)."]}}